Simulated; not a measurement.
{"formula": "CaBi3", "space_group": "P-1", "property": "electric field gradients and quadrupole couplings", "method": {"name": "r²SCAN+rVV10", "program": "dft", "known_error": "In our tests on 74 crystals, 83 quadrupole couplings of various elements lay typically 10% from the measured ones, and within 25% four times in five, though small ones can be far off."}, "notes": ["The gradients are for atoms at rest. Vzz is the tensor's principal value of largest size. A coupling is the size of eQVzz/h, for the isotope's tabulated quadrupole moment Q (Stone, IAEA, INDC(NDS)-0833, 2021, and for Bi arXiv:2503.19488). A site's number counts its element's sites in the structure's order. The gradients are calculated with harder PAW data than usual, which can change the gradients at elements other than Bi by about a tenth.", "Spin–orbit coupling is left out, which can move the gradients at and beside Bi. In our tests it moved some heavy elements' by next to nothing, and Bi's in Bi₂Se₃ by over half.", "The remaining notes are on the crystal's structure and ground state.", "The crystal's structure is within 0.1 Å of space group C2/m."], "caution": "Some of these results are doubtful; see the notes after them.", "values": {"sites": {"Ca": {"Vzz_1e21_V_per_m2": 0.9, "asymmetry": 0.84, "isotope": "43Ca", "quadrupole_coupling_size_MHz": 0.89, "highest_NQR_line_MHz": 0.176}, "Bi1": {"Vzz_1e21_V_per_m2": -35.0, "asymmetry": 0.33, "Vzz_axis": "at 44° to its shortest bond (to Bi)", "isotope": "209Bi", "quadrupole_coupling_size_MHz": 357, "highest_NQR_line_MHz": 59.0}, "Bi2": {"Vzz_1e21_V_per_m2": -77.1, "asymmetry": 0.19, "Vzz_axis": "at 81° to its shortest bond (to Bi)", "isotope": "209Bi", "quadrupole_coupling_size_MHz": 786, "highest_NQR_line_MHz": 131}, "Bi3": {"Vzz_1e21_V_per_m2": -77.7, "asymmetry": 0.18, "Vzz_axis": "at 81° to its shortest bond (to Bi)", "isotope": "209Bi", "quadrupole_coupling_size_MHz": 793, "highest_NQR_line_MHz": 132}}}, "structure": {"cell": {"a": 6.393, "b": 6.621, "c": 6.624, "alpha": 80.46, "beta": 74.4, "gamma": 74.39}, "sites": [["Ca", "2i", 0.2131, 0.1612, 0.1594], ["Bi", "2i", 0.2501, 0.541, 0.5406], ["Bi", "2i", 0.269, 0.0692, 0.6564], ["Bi", "2i", 0.2698, 0.6579, 0.0689]], "relaxed_in": "r²SCAN+rVV10", "starting_structure": "a guess, made by putting other elements into another crystal's structure, and relaxing or resizing it with learned potentials"}, "ground_state": {"method": "r²SCAN+rVV10", "program": "dft", "energy_above_hull_meV_per_atom": 66, "magnetic_order": "none"}, "notes_on_the_results": {"notes": ["By Löwdin's projections, Bi1's p orbital along the axis of Vzz holds 1.16 electrons, and the two across it 0.98 each on average; Bi2's p orbital along the axis of Vzz holds 1.43 electrons, and the two across it 1.02 each on average; Bi3's p orbital along the axis of Vzz holds 1.44 electrons, and the two across it 1.02 each on average. These counts move charge from anions to cations, so they compare only between sites with like neighbours, and to about 0.03 electron. In our tests such counts followed large changes of a gradient, but not always those of about 10%.", "At Ca, a coarser mesh of k-points may change the gradient by up to a quarter, or by 0.04 × 10²¹ V/m² where it is small.", "Where the asymmetry is near 1, Vzz's sign and axis say little.", "The remaining notes are on the crystal's structure and ground state.", "Another structure of this formula, one from the Materials Project in space group Pm-3m, lies 10 meV per atom below the crystal."]}, "run_times": {"this_property": ["r²SCAN+rVV10 single point with electric field gradients, 2 runs (8 atoms, 800 eV cutoff): 2.0 min (768 k-points) and 5.0 min (1,694 k-points) on 16 vCPUs (Intel Xeon).", "r²SCAN+rVV10 single point (8 atoms, 384 k-points): 51 s on 16 vCPUs (Intel Xeon).", "Together these used 2.1 vCPU-hours."]}}